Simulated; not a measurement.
{"formula": "Ca2Pt4Si3As", "space_group": "P-4m2", "property": "orbital make-up of the electronic states", "method": {"name": "r²SCAN, with Löwdin's projections of the states", "program": "our DFT code", "known_error": "In our tests on 61 crystals, our DFT code and VASP agreed within 0.05 eV on a centre and 1 point on a share nine times in ten, but another choice of orbitals often changes a share by 10 to 60% of itself, and typically moves a centre by 0.1 eV, or by 0.3 for an early metal's d and 0.7 for a metal's p."}, "notes": ["Our DFT code projects the states on free atoms' orbitals, made orthogonal by Löwdin's method, and our own script averages over energy, so counts and shares are approximate.", "A shell's centre is the mean energy of the middle 80% of its filled states, over all its element's atoms, and its marks are the means around their 10% and 90% points. Its count includes its share of the bonds, so a formally empty shell has one too.", "Energies are from the Fermi level, and states are counted down to −12 eV, or −17 for Si 3p, As 4s and As 4p. A shell may have gaps between its marks, so its centre is a mean and needn't be a level. Weight in a distant band can pull a mark far out, and the centre too.", "Densities of states are of both spins, and are converged to about 5%, except beside narrow peaks and in dips. Those at the Fermi level are averaged over about 0.1 eV, so beside a steep edge they take in its tail.", "The rest of the states lies in shells that aren't named, such as most elements' outer s, or in no orbital, as between the atoms. Most metals' empty p shells aren't projected on, so their neighbours' counts and shares take in part of that weight.", "The empty d shell of Ca is projected on for the shares, and not for the counts.", "The d shell of Ca is wide enough to take in part of the neighbours' states, so its weight at the Fermi level can be too high.", "These states are calculated without spin–orbit coupling, which would split Pt 5d."], "values": {"filled_shells": {"Pt 5d": {"electrons_per_atom": 9.0, "centre_eV": -4.3, "lower_mark_eV": -6.3, "upper_mark_eV": -2.1}, "Si 3p": {"electrons_per_atom": 3.0, "centre_eV": -4.13, "lower_mark_eV": -6.9, "upper_mark_eV": -0.6}, "As 4s": {"electrons_per_atom": 1.7, "centre_eV": -11.97, "lower_mark_eV": -13.5, "upper_mark_eV": -3.5}, "As 4p": {"electrons_per_atom": 3.7, "centre_eV": -4.7, "lower_mark_eV": -8.0, "upper_mark_eV": -1.0}}, "states_at_the_fermi_level_per_eV_per_atom": 0.42, "mean_states_per_eV_per_atom_in_ranges_from_the_fermi_level": {"−1.5 to 0 eV": 0.42, "−0.3 to 0 eV": 0.42, "0 to 0.3 eV": 0.4, "0 to 1.5 eV": 0.35}, "shares_at_the_fermi_level_percent": {"Si 3p": 33, "Pt 5d": 29, "Ca 3d": 16, "As 4p": 5, "As 4s": 1, "the rest": 15}, "states_at_the_fermi_level_per_eV_per_atom_of_its_element": {"Ca 3d": 0.33, "Pt 5d": 0.3, "Si 3p": 0.47, "As 4s": 0.061, "As 4p": 0.21}}, "structure": {"cell": {"a": 4.294, "c": 9.727}, "sites": [["Ca", "2g", 0, 0.5, 0.2532], ["Pt", "1a", 0, 0, 0], ["Pt", "1b", 0.5, 0.5, 0], ["Pt", "2g", 0, 0.5, 0.6306], ["Si", "1c", 0.5, 0.5, 0.5], ["Si", "2g", 0, 0.5, 0.876], ["As", "1d", 0, 0, 0.5]], "relaxed_in": "r²SCAN", "starting_structure": "a calculated one from the Alexandria database"}, "ground_state": {"method": "r²SCAN", "program": "our DFT code", "energy_above_hull_meV_per_atom": 62, "magnetic_order": "none"}, "notes_on_the_results": {"notes": ["Within 1.5 eV of the Fermi level the density of states, per eV and atom and averaged over about 0.1 eV, is highest (0.58) at −0.65 eV. Within 1.5 eV of the Fermi level it is lowest (0.23) at +1.35 eV."]}, "run_times": {"this_property": ["Our DFT code, r²SCAN single point with density of states, 2 runs (10 atoms, 256 k-points, 1,575-point k-mesh for the density of states): 20 to 23 s each on 16 vCPUs (AMD EPYC).", "Of these, the runs added for the analysis of the shells (methods run: r²SCAN) used 6.1 vCPU-minutes.", "Of these, the runs added for the analysis of the Fermi level (methods run: r²SCAN) used 5.3 vCPU-minutes.", "A calculation may also rest on runs that weren't added for it."]}}